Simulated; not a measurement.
{"formula": "Bi4Ti3O12", "space_group": "Pc", "property": "vacancy", "of": {"defect": "Ti vacancy", "site": ["Ti", "2a", 0.8346, 0.252, 0.49], "charge": 0}, "method": {"name": "r²SCAN supercell, relaxed in a fixed cell", "program": "dft", "known_error": "In 25 pure metals the vacancy's energy was 0.3 eV from the measured one on average and up to 1.1 eV off, and five vacancies other than O's in compounds with a gap were 0.2 to 1.1 eV too low; no alloy or metallic compound was checked, and of magnetic compounds only two oxides, whose O vacancies were 0.3 and 0.9 eV too high."}, "notes": ["Those differ slightly, which adds to the error of any difference between the runs, and can by itself fail a check.", "It is in a supercell of 152 atoms that repeats every 10.9 Å.", "In the compound the chemical potential of Ti is at most its element's, and wherever it is lower, the vacancy costs less by as much.", "Only the neutral defect was calculated, though in a crystal with a gap a charged one may cost less.", "An element's sites are numbered in the order in which the structure lists them.", "The values leave out spin–orbit coupling.", "The remaining notes are on the crystal's structure and ground state.", "With spin–orbit coupling a gap in r²SCAN is usually too narrow, so it needn't be nearer the real one than the gap without."], "caution": "Some of these results are doubtful; see the notes after them.", "structure": {"cell": {"a": 16.789, "b": 5.41, "c": 5.464, "beta": 99.33}, "sites": [["Bi", "2a", 0, 0.227, 0], ["Bi", "2a", 0.154, 0.2712, 0.5815], ["Bi", "2a", 0.4459, 0.2464, 0.7437], ["Bi", "2a", 0.7114, 0.25, 0.8803], ["Ti", "2a", 0.3225, 0.2508, 0.2317], ["Ti", "2a", 0.5814, 0.2524, 0.3573], ["Ti", "2a", 0.8346, 0.252, 0.49], ["O", "2a", 0.0782, 0.4896, 0.8176], ["O", "2a", 0.0784, 0.01, 0.3177], ["O", "2a", 0.2183, 0.3041, 0.1861], ["O", "2a", 0.3347, 0.0352, 0.5378], ["O", "2a", 0.3584, 0.4838, 1.0006], ["O", "2a", 0.4656, 0.1856, 0.348], ["O", "2a", 0.5661, 0.4633, 0.6677], ["O", "2a", 0.6004, 0.0267, 0.1244], ["O", "2a", 0.6983, 0.3229, 0.4671], ["O", "2a", 0.8001, 0.0282, 0.2177], ["O", "2a", 0.8276, 0.4515, 0.8026], ["O", "2a", 0.9397, 0.191, 0.5527]], "relaxed_in": "r²SCAN", "starting_structure": "a calculated one from the Materials Project"}, "values": {"formation_energy_with_its_atom_put_in_its_element_eV": 12.02, "the_same_with_no_atom_moved_eV": 16.5, "element_as": "ω-Ti (space group P6/mmm, lower in r²SCAN than its usual form)", "change_of_net_moment_muB": 2.0}, "ground_state": {"method": "r²SCAN", "program": "dft", "energy_above_hull_meV_per_atom": 0, "magnetic_order": "none"}, "notes_on_the_results": {"notes": ["Of the sites that DFT relaxed, the cheapest is Ti3.", "Relaxing moves the nearest atoms: 5 O by between 0.77 Å inwards and 0.25 Å outwards. The distances that shorten by 0.4 Å or more, to under 3.6 Å, are 1 O–O from 2.88 to 1.21 Å, 1 Bi–O from 3.96 to 3.54 Å and 1 O–O from 3.93 to 3.30 Å.", "The crystal's gap in r²SCAN is 2.78 eV, and the vacancy leaves 2.0 empty states in it, about 1.2 eV above the valence band.", "Many real oxides, nitrides and halides trap a hole on one or two anions beside a cation's vacancy, and a functional without exact exchange tends to spread it. So such a vacancy's empty levels may lie much deeper in the gap, and nothing here shows that it is a shallow acceptor.", "A learned potential (PET-OMat) gave DFT its first guesses. It also pushed the atoms around this vacancy to look for other minima, and the lowest that it reached in that way led DFT to a higher form. 18 further starting structures for DFT had a new bond or two between the vacancy's anions. Those gave no clearly lower form. The potential also relaxed nearby atoms of other elements into the empty site. Only its lowest result was a further starting structure for DFT, with one Bi moved in from 3.2 Å away. That gave no clearly lower form. No run began with a new bond between the anions around the site that the Bi left, which might lower the form with the moved Bi. The lowest form with a new pair of O that had no moment was also relaxed with spin started on those atoms. That gave the lowest form. Such a starting structure might lower another site too. Such a search can miss a still lower form. Also relaxed: Ti3 from a pushed guess, 0.44 eV higher (its largest move is O's 1.13 Å and its shortest new contact is O–O at 1.21 Å); Ti1 from a starting structure with another element's atom in the empty site, 0.46 eV higher (its largest move is Bi's 3.03 Å and its shortest new contact is Bi–O at 2.03 Å); Ti1 from a pushed guess, 0.50 eV higher (its largest move is O's 1.10 Å and its shortest new contact is O–O at 1.21 Å); Ti2 from a pushed guess, 0.76 eV higher; Ti3 from a starting structure with bonded anions, 1.45 eV higher; Ti2 from its first guess, 1.45 eV higher; Ti1 from a starting structure with bonded anions, 1.62 eV higher; Ti1 from a starting structure with bonded anions, 1.74 eV higher; Ti3 from a starting structure with bonded anions, 1.80 eV higher; Ti2 from a starting structure with bonded anions, 1.87 eV higher; Ti2 from a starting structure with bonded anions, 1.97 eV higher; Ti1 from a starting structure with bonded anions, 1.97 eV higher; and 14 more. That comparison is only on the relaxation's coarser k-points.", "The remaining notes are on the crystal's structure and ground state.", "The ground state's band edges weren't searched for again with spin–orbit coupling, so its gap with that may be too wide.", "Without spin–orbit coupling, a wide gap in r²SCAN of an oxide of Bi is typically within about 10% of the measured edge of absorption."]}, "run_times": {"this_property": ["Choice of a supercell: 2 s on 16 vCPUs (AMD EPYC).", "The learned potential PET-OMat, relaxations of a supercell with a vacancy (151 atoms, 3 defect positions): 7.2 min on 16 vCPUs (AMD EPYC).", "r²SCAN relaxation in a fixed cell, 38 runs (3 k-points): from 90 s (151 atoms, spin-polarised, 2 steps) to 23 min (151 atoms, spin-polarised, 20 steps) on 16 vCPUs, summing to 3.3 h.", "r²SCAN single point, 59 runs: from 25 s (38 atoms, 48 k-points) to 6.2 min (151 atoms, 12 k-points, spin-polarised) on 16 vCPUs, summing to 98 min.", "r²SCAN single point, 6 runs: from 29 s (38 atoms, 12 k-points) to 10 min (151 atoms, 3 k-points, spin-polarised) on 4 vCPUs, summing to 37 min.", "r²SCAN single point, 3 runs (151 atoms, spin-polarised): from 5.1 min (3 k-points) to 75 min (12 k-points) on 16 vCPUs, summing to 85 min.", "Together these used 106 vCPU-hours.", "Its runs, timed or not, include those on the perfect crystal, but not any shared ones behind its element's energy.", "Besides those, the learned potential PET-OMat, relaxations with an atom of another element moved into the empty site: 27 min on 16 vCPUs (Intel Xeon), for 47 vacancies at once."]}}